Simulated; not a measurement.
{"guest": "N", "face": "Al₃Ti(110)", "about": "N on the face and between the atoms under it. That bears on whether it gathers at the face of a growing film of Al3Ti, or is buried in it. The face was cut from the crystal with a = 3.83, c = 8.61 Å, with Al outermost.", "coverage": "1 N atom in the cell, or 1.4 on each nm²", "method": "Plane-wave PAW DFT in VASP 6.6.1, with its usual datasets at 450 eV. rev-vdW-DF2 made the structures, from the proposals of the learned potential PET-MAD. RPBE, BEEF-vdW and r²SCAN+rVV10 are single points on those, with all lengths scaled to each one's own lattice. The face is an ideal one, in a small cell with no other defect, and energies are electronic unless they say otherwise. The slab is Al42Ti12, 10.8 Å thick with its lowest 18 atoms held, in a cell of 0.70 nm² by 24.3 Å. Its k-mesh is 3×3 for structures and 4×4 shifted for energies, which are extrapolated from a Gaussian smearing of 0.2 eV, and have a dipole correction. The slab's runs have no spin, and each state was tested for a magnet from one start in rev-vdW-DF2. Against rev-vdW-DF2's, lengths are +1.0% in RPBE, +0.1% in BEEF-vdW, -0.4% in r²SCAN+rVV10. A depth is measured from the surface that a ball of radius 4 Å traces as it rolls over the film's nuclei. An atom is on the face where that is negative, shallow down to 2.15 Å, and deep from there to 5 Å.", "search": "PET-MAD relaxed 170 starts of the atom, on the face and under it, and found 15 minima that leave the other atoms on their sites. DFT relaxed the lowest few of each zone. A zone's state is the lowest that ended there. Any structure in which whole planes of the film had slid was set aside, even if lower, since these values are for the unfaulted film. PET-MAD then tried 38 bands between near minima, and 48 pushes of the atom. A top is the highest saddle that DFT converged on the lowest route that was found between two states, and was followed down on both sides. A route may begin at any site on the face whose depth is less than −0.8 Å, since moves along the face are taken to be easier. A lower state or route may exist, and a hop this near the face needn't have the bulk's barrier.", "known_errors": ["Our check against measurements, mostly quoted ones, had only lone atoms in pure metals, with no halogen and only two on a lattice site. It added the interstitials' zero-point energies. For the deepest H's energy against the enthalpy of solution in the bulk, in 14 cases (H), rev-vdW-DF2 was off by a mean 0.11 eV (24% of their mean size), and by 21% in the changes between them, which met our mark. The first figure is 42% in RPBE, 52% in BEEF-vdW and 23% in r²SCAN+rVV10. For the face's state against the deepest, beside the enthalpy of segregation, in 15 cases (C, S, Si and H), rev-vdW-DF2 was off by a mean 0.29 eV (23% of their mean size), and by 56% in the changes between them, which missed our mark. The first figure is 25% in RPBE, 25% in BEEF-vdW and 30% in r²SCAN+rVV10. Those on a lattice site were off by 0.70 eV (50%) and 0.75 eV (79%), against measurements that we had marked beforehand as weak.", "For the barriers against measured ones, most of which are of diffusion in the bulk and were set beside the inner hop's, in 15 cases (C, H, N and O), rev-vdW-DF2 was off by a mean 0.24 eV (18% of their mean size), and by 34% in the changes between them, which missed our mark. The first figure is 17% in RPBE, 19% in BEEF-vdW and 19% in r²SCAN+rVV10.", "In random samples, the differences between a case's states and tops moved by a mean 0.01 eV (1% of their mean size) and at most 0.10 eV, in 174 cases, with two more k-points each way in rev-vdW-DF2. Lone atoms' formation energies then moved by a mean 0.01 eV (1% of their mean size) and at most 0.14 eV, in 171 cases. The Bader charges' grid wasn't tested.", "Our DFT code, a second code with its own datasets, differed on the energies between states and tops by a mean 0.02 eV (1% of their mean size) and at most 0.14 eV, in 122 cases, and in r²SCAN+rVV10 by a mean 0.02 eV (1% of their mean size) and at most 0.15 eV, in 122 cases. It didn't repeat the formation energies.", "On lattice sites, a larger slab moved those differences in rev-vdW-DF2 by a mean 0.11 eV (13% of their mean size) and at most 0.53 eV, in 18 cases, and the formation energies by a mean 0.09 eV (5% of their mean size) and at most 0.59 eV, in 20 cases.", "Between the atoms, a larger slab moved those differences in rev-vdW-DF2 by a mean 0.08 eV (4% of their mean size) and at most 0.37 eV, in 9 cases, and the formation energies by a mean 0.05 eV (4% of their mean size) and at most 0.20 eV, in 9 cases.", "With three times the starts, on the same potential, 1 of 119 states and 1 of 15 tops were new or over 0.05 eV lower."], "states": {"on the face": {"formation_energy_eV": {"from": "NH3 less 3/2 H2, in the gas", "rev-vdW-DF2": -0.55, "RPBE": -0.11, "BEEF-vdW": -0.4, "r²SCAN+rVV10": -0.43, "range": "0.44 eV, 118% of their mean size", "signs": "agree"}, "in_rev-vdW-DF2": {"depth_Å": -1.11, "height_over_the_clean_face's_outermost_atoms_Å": 0.47, "nearest_neighbours_Å": {"Al": [1.85, 1.85], "Ti": [1.89]}, "bader_charge_e": -1.93, "largest_move_of_a_film_atom_Å": 0.29, "strain_energy_of_the_film_without_its_guests_on_the_structures_mesh_eV": 0.49, "wavenumbers_cm-1": "440 534 589", "it_and_its_neighbours_Å": "N 0.00 0.00 0.47; Al -1.80 0.20 0.11; Al 0.84 1.60 0.11; Ti 0.56 -1.06 -0.99"}}, "shallow": {"formation_energy_eV": {"from": "NH3 less 3/2 H2, in the gas", "rev-vdW-DF2": -0.61, "RPBE": 0.08, "BEEF-vdW": -0.22, "r²SCAN+rVV10": -0.41, "range": "0.69 eV, 209% of their mean size", "signs": "differ"}, "energy_over_that_on_the_face_eV": {"rev-vdW-DF2": -0.06, "RPBE": 0.19, "BEEF-vdW": 0.18, "r²SCAN+rVV10": 0.02, "range": "0.25 eV, 222% of their mean size", "signs": "differ"}, "in_rev-vdW-DF2": {"depth_Å": 1.92, "height_over_the_clean_face's_outermost_atoms_Å": -2.61, "nearest_neighbours_Å": {"Ti": [1.97, 2.02], "Al": [1.99, 2.09, 2.22, 2.22]}, "bader_charge_e": -2.27, "largest_move_of_a_film_atom_Å": 0.17, "strain_energy_of_the_film_without_its_guests_on_the_structures_mesh_eV": 0.17, "wavenumbers_cm-1": "250 462 583", "it_and_its_neighbours_Å": "N 0.00 0.00 -2.61; Ti 1.20 0.63 -4.04; Al -1.26 -0.67 -3.99; Ti -1.25 -0.66 -1.17; Al 1.13 0.60 -0.96; Al -1.07 1.94 -2.61; Al 1.00 -1.98 -2.61"}}, "deep": {"formation_energy_eV": {"from": "NH3 less 3/2 H2, in the gas", "rev-vdW-DF2": -0.26, "RPBE": 0.41, "BEEF-vdW": 0.13, "r²SCAN+rVV10": -0.06, "range": "0.67 eV, 312% of their mean size", "signs": "differ"}, "energy_over_that_on_the_face_eV": {"rev-vdW-DF2": 0.28, "RPBE": 0.52, "BEEF-vdW": 0.53, "r²SCAN+rVV10": 0.37, "range": "0.25 eV, 59% of their mean size", "signs": "agree"}, "in_rev-vdW-DF2": {"depth_Å": 4.57, "height_over_the_clean_face's_outermost_atoms_Å": -5.31, "nearest_neighbours_Å": {"Ti": [1.98, 1.99], "Al": [1.99, 1.99, 2.23, 2.23]}, "bader_charge_e": -2.31, "largest_move_of_a_film_atom_Å": 0.15, "strain_energy_of_the_film_without_its_guests_on_the_structures_mesh_eV": 0.23, "wavenumbers_cm-1": "209 526 590", "it_and_its_neighbours_Å": "N 0.00 0.00 -5.31; Ti 1.25 0.66 -3.93; Al -1.23 -0.65 -3.89; Al 1.21 0.64 -6.75; Ti -1.28 -0.68 -6.68; Al -1.05 1.96 -5.33; Al 1.03 -1.98 -5.33"}}}, "barriers": {"rates": "By transition-state theory for one atom, at kT/h over the highest in free energy of the top and the two states, with no tunnelling or count of equivalent paths. Only that atom vibrates, harmonically and as in rev-vdW-DF2, with modes under 50 cm⁻¹ raised to that. At a top it has the two modes across its own motion.", "°C": [200, 300, 400], "from the face to the shallow state": {"route": "PET-MAD's route has 2 saddles, of which DFT tried the highest 2. DFT tried the tops of 3 routes.", "inward": {"barrier_eV": {"rev-vdW-DF2": 0.93, "RPBE": 1.13, "BEEF-vdW": 1.15, "r²SCAN+rVV10": 1.1, "range": "0.22 eV, 20% of their mean size"}, "rev-vdW-DF2_zero_point_change_to_the_top_eV": -0.03, "rev-vdW-DF2_prefactor_at_300_°C_per_s": "8.7e+12", "log10_rate_constant_per_s": {"rev-vdW-DF2": [3.4, 5.1, 6.3], "RPBE": [1.2, 3.3, 4.8], "BEEF-vdW": [1.0, 3.1, 4.6], "r²SCAN+rVV10": [1.5, 3.6, 5.0], "range": [2.4, 2.0, 1.7]}}, "outward": {"barrier_eV": {"rev-vdW-DF2": 0.99, "RPBE": 0.94, "BEEF-vdW": 0.97, "r²SCAN+rVV10": 1.08, "range": "0.14 eV, 14% of their mean size"}, "rev-vdW-DF2_zero_point_change_to_the_top_eV": -0.02, "rev-vdW-DF2_prefactor_at_300_°C_per_s": "5.6e+12", "log10_rate_constant_per_s": {"rev-vdW-DF2": [2.4, 4.2, 5.5], "RPBE": [2.9, 4.6, 5.8], "BEEF-vdW": [2.6, 4.4, 5.6], "r²SCAN+rVV10": [1.4, 3.4, 4.8], "range": [1.5, 1.2, 1.0]}}, "top_in_rev-vdW-DF2": {"depth_Å": 1.32, "height_over_the_clean_face's_outermost_atoms_Å": -1.98, "nearest_neighbours_Å": {"Al": [1.88, 1.91], "Ti": [1.93, 2.14]}, "bader_charge_e": -2.12, "largest_move_of_a_film_atom_Å": 0.46, "strain_energy_of_the_film_without_its_guests_on_the_structures_mesh_eV": 0.71, "wavenumbers_cm-1": "444 597", "it_and_its_neighbours_Å": "N 0.00 0.00 -1.98; Al -0.46 1.67 -2.71; Al -0.61 -1.29 -0.72; Ti 1.81 0.03 -1.32; Ti -0.43 -1.02 -3.82"}, "minima_on_its_two_sides_in_rev-vdW-DF2": {"outer": {"is": "shallow", "depth_Å": 1.02, "eV_against_the_top_on_the_structures_mesh": -0.04}, "inner": {"is": "shallow", "depth_Å": 1.9, "eV_against_the_top_on_the_structures_mesh": -0.99}}}, "from the shallow state to the deep state": {"route": "PET-MAD's route has 2 saddles, of which DFT tried the highest 2. DFT tried the tops of 2 routes.", "inward": {"barrier_eV": {"rev-vdW-DF2": 1.57, "RPBE": 1.45, "BEEF-vdW": 1.51, "r²SCAN+rVV10": 1.68, "range": "0.23 eV, 15% of their mean size"}, "rev-vdW-DF2_zero_point_change_to_the_top_eV": -0.01, "rev-vdW-DF2_prefactor_at_300_°C_per_s": "5.2e+12", "log10_rate_constant_per_s": {"rev-vdW-DF2": [-3.9, -1.0, 1.1], "RPBE": [-2.7, 0.0, 1.9], "BEEF-vdW": [-3.3, -0.5, 1.5], "r²SCAN+rVV10": [-5.1, -2.0, 0.2], "range": [2.4, 2.0, 1.7]}}, "outward": {"barrier_eV": {"rev-vdW-DF2": 1.23, "RPBE": 1.12, "BEEF-vdW": 1.16, "r²SCAN+rVV10": 1.33, "range": "0.21 eV, 17% of their mean size"}, "rev-vdW-DF2_zero_point_change_to_the_top_eV": -0.01, "rev-vdW-DF2_prefactor_at_300_°C_per_s": "4.9e+12", "log10_rate_constant_per_s": {"rev-vdW-DF2": [-0.3, 2.0, 3.6], "RPBE": [0.8, 2.9, 4.4], "BEEF-vdW": [0.4, 2.6, 4.1], "r²SCAN+rVV10": [-1.4, 1.1, 2.8], "range": [2.2, 1.8, 1.6]}}, "top_in_rev-vdW-DF2": {"depth_Å": 3.46, "height_over_the_clean_face's_outermost_atoms_Å": -4.06, "nearest_neighbours_Å": {"Ti": [1.86], "Al": [1.87, 1.89, 1.91]}, "bader_charge_e": -2.15, "largest_move_of_a_film_atom_Å": 0.22, "strain_energy_of_the_film_without_its_guests_on_the_structures_mesh_eV": 0.58, "wavenumbers_cm-1": "493 646", "it_and_its_neighbours_Å": "N 0.00 0.00 -4.06; Ti 1.82 -0.34 -4.00; Al -0.59 1.08 -5.47; Al -0.64 -1.76 -3.85; Al -0.60 0.97 -2.53"}, "minima_on_its_two_sides_in_rev-vdW-DF2": {"outer": {"is": "shallow", "depth_Å": 1.92, "eV_against_the_top_on_the_structures_mesh": -1.52}, "inner": {"is": "deep", "depth_Å": 3.7, "eV_against_the_top_on_the_structures_mesh": -0.04}}}}, "run_times": ["rev-vdW-DF2 single points on a crystal at several volumes in VASP (4 atoms): 546 s on 16 vCPUs (AMD EPYC).", "RPBE single points on a crystal at several volumes in VASP (4 atoms): 60 s on 16 vCPUs (AMD EPYC).", "BEEF-vdW single points on a crystal at several volumes in VASP (4 atoms): 553 s on 16 vCPUs (AMD EPYC).", "r²SCAN+rVV10 single points on a crystal at several volumes in VASP (4 atoms): 242 s on 16 vCPUs (AMD EPYC).", "a search with the learned potential PET-MAD, 6 runs (54 to 55 atoms): 18 to 1,362 s each on 16 vCPUs (AMD EPYC, Intel Xeon).", "rev-vdW-DF2 relaxation of a slab in VASP, with the learned potential PET-MAD choosing the steps, 11 runs (54 to 55 atoms): 422 to 922 s each on 16 vCPUs (AMD EPYC, Intel Xeon).", "rev-vdW-DF2 single point on a slab in VASP, with Bader's charges by critic2, 6 runs (54 to 55 atoms): 535 to 1,061 s each on 16 vCPUs (AMD EPYC, Intel Xeon).", "RPBE, BEEF-vdW and r²SCAN+rVV10 single points on a slab in VASP, 6 runs (54 to 55 atoms): 1,527 to 2,765 s each on 16 vCPUs (AMD EPYC, Intel Xeon).", "rev-vdW-DF2 test for spin in VASP (54 atoms): 953 s on 16 vCPUs (AMD EPYC).", "rev-vdW-DF2 test for spin, force constants of a guest, and single point without it in VASP, 5 runs (55 atoms): 2,643 to 5,510 s each on 16 vCPUs (AMD EPYC, Intel Xeon).", "rev-vdW-DF2 search for a saddle in VASP, with the learned potential PET-MAD choosing the steps, 7 runs (55 atoms): 556 to 1,873 s each on 16 vCPUs (AMD EPYC, Intel Xeon).", "rev-vdW-DF2 relaxations from a saddle's two sides in VASP, with the learned potential PET-MAD choosing the steps, 2 runs (55 atoms): 2,097 to 2,128 s each on 16 vCPUs (AMD EPYC).", "rev-vdW-DF2 band between two minima in VASP, with the learned potential PET-MAD choosing the steps (55 atoms): 6,055 s on 32 vCPUs (Intel Xeon).", "rev-vdW-DF2 relaxation of a molecule, and its single points in four functionals, in VASP, 2 runs (2 to 4 atoms): 132 to 197 s each on 16 vCPUs (AMD EPYC, Intel Xeon)."]}